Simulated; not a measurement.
{"formula": "La4COS2", "space_group": "P2/m", "property": "electric field gradients and quadrupole couplings", "method": {"name": "r²SCAN", "program": "dft", "known_error": "In our tests on 74 crystals, 83 quadrupole couplings of various elements lay typically 10% from the measured ones, and within 25% four times in five, though small ones can be far off."}, "notes": ["The gradients are for atoms at rest. Vzz is the tensor's principal value of largest size. A coupling is the size of eQVzz/h, for the isotope's tabulated quadrupole moment Q (Stone, IAEA, INDC(NDS)-0833, 2021). A site's number counts its element's sites in the structure's order."], "caution": "Some of these results are doubtful; see the notes after them.", "structure": {"cell": {"a": 6.759, "b": 3.946, "c": 7.046, "beta": 108.63}, "sites": [["La", "2m", 0.2556, 0, 0.7827], ["La", "2n", 0.239, 0.5, 0.2166], ["C", "1a", 0, 0, 0], ["O", "1e", 0.5, 0.5, 0], ["S", "1f", 0, 0.5, 0.5], ["S", "1g", 0.5, 0, 0.5]], "relaxed_in": "r²SCAN", "starting_structure": "a calculated one from the Alexandria database"}, "values": {"sites": {"La1": {"Vzz_1e21_V_per_m2": -12.0, "asymmetry": 0.06, "Vzz_axis": "along its bonds to C and S", "isotope": "139La", "quadrupole_coupling_size_MHz": 59.7, "highest_NQR_line_MHz": 12.8}, "La2": {"Vzz_1e21_V_per_m2": 10.4, "asymmetry": 0.1, "Vzz_axis": "along its bonds to O and S", "isotope": "139La", "quadrupole_coupling_size_MHz": 51.7, "highest_NQR_line_MHz": 11.1}, "C": {"Vzz_1e21_V_per_m2": 0.39, "asymmetry": 0.32}, "O": {"Vzz_1e21_V_per_m2": -0.87, "asymmetry": 0.46, "isotope": "17O", "quadrupole_coupling_size_MHz": 0.541, "highest_NQR_line_MHz": 0.156}, "S1": {"Vzz_1e21_V_per_m2": 1.13, "asymmetry": 0.66, "isotope": "33S", "quadrupole_coupling_size_MHz": 1.89, "highest_NQR_line_MHz": 1.01}, "S2": {"Vzz_1e21_V_per_m2": 0.87, "asymmetry": 0.55, "isotope": "33S", "quadrupole_coupling_size_MHz": 1.46, "highest_NQR_line_MHz": 0.767}}}, "ground_state": {"method": "r²SCAN", "program": "dft", "energy_above_hull_meV_per_atom": 44, "magnetic_order": "none"}, "notes_on_the_results": {"notes": ["At C, O, S1 and S2, a coarser mesh of k-points may change the gradient by up to a quarter, or by 0.04 × 10²¹ V/m² where it is small."]}, "run_times": {"this_property": ["r²SCAN single point with electric field gradients, 2 runs (8 atoms): 15 s (1,008 k-points) and 26 s (2,112 k-points) on 16 vCPUs (AMD EPYC)."]}}